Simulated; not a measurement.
{"property": "adsorption energy", "adsorbate": "O", "adsorbate_name": "oxygen atom", "adsorbate_formula": "O", "surface": "TiN(111), with a full layer of O in the places of the next N", "series": ["Adsorption of single atoms on TiN(111), with a full layer of O in the places of the next N, changing the element", "Adsorption of OHx on TiN(111), with a full layer of O in the places of the next N, changing the number of H", "Adsorption of O on TiN(111), changing how the surface is ended"], "definition": "The energy of the slab with one adsorbate, less those of the relaxed clean slab and the free adsorbate, so that a negative one means binding. It has no zero-point, thermal or spin–orbit term.", "method": "Plane-wave PAW DFT, with a dipole correction and Gaussian smearing of 0.2 eV, extrapolated to none. r²SCAN+rVV10 relaxed the slabs at a cutoff of 570 eV with a shifted 2×2 mesh, and their energies are single points with a shifted 3×3 mesh. rev-vdW-DF2, vdW-DF2 and RPBE each relaxed the lowest structure and its references again, with no search of its own (so a looser form may be lower in it) and with the slab scaled to its own lattice, at 510 eV (570 for vdW-DF2). The free adsorbate is in a box, at Γ with 0.01 eV of smearing. The DFT code's cutoffs are the middle of a smooth edge, and its single points have its search for lower electronic states. The slab's runs have no spin, and that with the adsorbate was tested for a magnetic state.", "slab": "The slab was cut from the bulk crystal, with 7 atomic layers, of which 4 are Ti. The lowest 3 are held at the bulk's places. A held layer of O covers its back. Its cell has 48 Ti, 36 N and 24 O, and one adsorbate on one side, which is 1.08 per nm².", "search": "The learned potential PET-MAD with D3 and another learned potential proposed poses from 128 starts and 8 further moves. DFT took a few steps in 5 trials, and went on to relax 1. The search didn't look for reactions with the surface or for sites beneath it, which may lie lower. Starts were put in contact, so a barrier may lie between the gas and a structure here.", "known_errors": "This sort of face wasn't checked against measurements. On others r²SCAN+rVV10 mostly bound small adsorbates too strongly, with mean errors of 23% for atoms, radicals and CO on bare metals, 31% for other molecules there and 41% on bare conducting compounds. Against the RPA on its own structures, on Cu, Ru, Mo and TiN, r²SCAN+rVV10 bound molecules more strongly by 0.42 eV on average (44%, in 38 cases), and atoms and radicals by 0.45 eV (12%, in 17). rev-vdW-DF2 did so by 21% and 13%. In 70 random cases, two searches that were at least as thorough as this one differed by over 0.05 eV in five (by up to 1.2 eV, or about 50%), and in a sixth only one of them found a minimum with the molecule whole. So a lower structure is missed in a few per cent or more. In 25 cases, 1.3 to 2 times the area moved the energy by 0.02 eV on average (1%), and 0.19 at most. On ten metallic faces two more held layers moved CO's and O's energies by 0.06 eV on average (2%), and by 0.13 at most.", "notes": ["The full, ordered layer is an idealised ending."], "adsorption_energy_eV": {"r²SCAN+rVV10": -5.4, "rev-vdW-DF2": -5.45, "vdW-DF2": -6.13, "RPBE": -5.44}, "the_same_from_half_of_O2_eV": {"r²SCAN+rVV10": -2.56, "rev-vdW-DF2": -2.36, "vdW-DF2": -3.44, "RPBE": -2.54}, "in_r²SCAN+rVV10": {"geometry": {"about": "A bond here is a distance within 0.4 Å of the sum of two covalent radii, or 0.3 Å with H.", "binding": "It is bonded to 1 Ti of the surface. Within the slab 3 Ti–N bonds opened.", "bonds_to_the_surface": {"adsorbate O to surface Ti (which had 3 N and 3 O among its neighbours)": {"ang": [1.6], "bond_index_ICOBI": [2.14]}}, "height_of_its_lowest_O_over_the_outermost_O_ang": 2.44, "largest_move_in_the_slab_but_for_H_ang": {"Ti": 1.78}, "shortest_distance_to_its_periodic_images_ang": 10.35}, "parts_of_the_energy_eV": {"straining_the_slab": 2.36, "joining_the_two_in_those_shapes": -7.76}, "rVV10's_term_within_the_whole_eV": 0.06, "bader_charges_e": {"net_on_the_adsorbate's_atoms": -0.84, "at_its_closest_bonds_before_and_after": {"surface Ti (which had 3 N and 3 O among its neighbours)": [2.09, 2.16]}}, "work_function_clean_and_covered_eV": [5.64, 6.21], "d_band_centre_of_the_clean_site_from_the_fermi_level_eV": {"Ti": 0.69}, "moments_muB": {"free_adsorbate": 2.0, "clean_slab": 0.0, "slab_with_the_adsorbate": 0.0, "of_which_on_the_adsorbate_by_hirshfeld": 0.0}, "vibrations": {"about": "Harmonic and unscaled. The slab is fixed but for atoms bonded to the adsorbate (unless 6.5 or more times as heavy as their partner), so some modes are partly the slab's. The zero-point change is with all of it fixed. The adsorbed list has only modes with over 12% of their kinetic energy on the adsorbate. Modes against the surface are rough, and those under 100 cm⁻¹ aren't listed.", "adsorbed_per_cm": [1059], "change_of_zero_point_energy_on_adsorption_eV": 0.08}, "structure": {"about": "In Å, from the slab's nearest atom, with z along the outward normal.", "cell_ang": [[10.347, 0.0, 0.0], [-5.174, 8.961, 0.0], [0.0, 0.0, 26.0]], "adsorbate": ["O 0.00 0.00 1.60"], "nearest_atoms_of_the_slab": ["Ti 0.00 0.00 0.00", "O 1.81 0.00 -0.75", "O -0.90 1.57 -0.75", "O -0.90 -1.57 -0.75", "O 1.72 2.98 -0.86", "O 1.72 -2.99 -0.86", "O -3.44 0.00 -0.86", "Ti 2.52 -1.45 -1.83", "Ti -2.52 1.45 -1.83", "Ti -2.52 -1.45 -1.83", "N -1.79 0.00 -3.07", "N 0.89 -1.55 -3.07", "N 0.89 1.54 -3.07"]}}, "as_the_other_functionals_relaxed_it": {"rev-vdW-DF2": {"lattice_longer_by_percent": 0.1, "bond_from_its_O_to_Ti_ang": 1.62}, "vdW-DF2": {"lattice_longer_by_percent": 2.5, "bond_from_its_O_to_Ti_ang": 1.64}, "RPBE": {"lattice_longer_by_percent": 1.2, "bond_from_its_O_to_Ti_ang": 1.62}}, "orbital_levels_from_the_vacuum_eV": {"about": "An empty level within 1.2 eV of the vacuum is left out.", "r²SCAN+rVV10": {"free_adsorbate": {"highest_filled": -7.89, "lowest_empty": -5.43}}}, "runs_below": "They are those on the slab with its adsorbate, and any that ran out of memory. The references' had like inputs, and are left out with their warnings. The first steps were stopped after six on purpose, which the DFT code can call a failure.", "run_times": ["relaxations with a learned potential, and not DFT (109 atoms): 8 s on one shared H100.", "search for poses with the learned potential PET-MAD-S 1.6.0 and D3 (109 atoms): 364 s on 16 vCPUs (AMD EPYC).", "r²SCAN+rVV10 first steps from several poses in the DFT code, 2 runs (109 atoms): 152 to 508 s each on 8 vCPUs (AMD EPYC).", "r²SCAN+rVV10 forces at displaced structures, for vibrations, in the DFT code (109 atoms): 850 s on 8 vCPUs (AMD EPYC).", "r²SCAN+rVV10 single point (109 atoms): 1,125 s on 16 vCPUs (AMD EPYC).", "rev-vdW-DF2 relaxation (109 atoms): 95 s on 8 vCPUs (AMD EPYC).", "rev-vdW-DF2 single point (109 atoms): 130 s on 8 vCPUs (Intel Xeon).", "vdW-DF2 relaxation (109 atoms): 167 s on 8 vCPUs (AMD EPYC).", "vdW-DF2 single point (109 atoms): 151 s on 8 vCPUs (AMD EPYC).", "RPBE relaxation (109 atoms): 141 s on 8 vCPUs (Intel Xeon).", "RPBE single point (109 atoms): 127 s on 8 vCPUs (AMD EPYC)."]}